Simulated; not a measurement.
{"subject": "Segregation of Sn to the coincidence interface of Cu(111) with C-terminated 3C-SiC(-1-1-1)", "series": ["Guests at the coincidence interface of Cu(111) with C-terminated 3C-SiC(-1-1-1), in which the guest changes", "Sn at the interfaces of Cu (fcc), in which the other material or the faces that meet changes"], "method": "Plane-wave PAW r²SCAN, at a cutoff of 450 eV, with no spin–orbit coupling, zero-point energy or entropy. The periodic cell has 163 sites and one guest for every 0.72 nm² of the interface, 9.1 Å from its images. Its size is fixed, and its second interface, whose atoms are held, is 14.4 Å away across the Cu. The learned potential PET-MAD proposed forms at the interface from 25 starts. r²SCAN relaxed 6 of those forms, mostly the likeliest to be lowest. The perfect crystal, in a cell of 108 sites, was searched likewise. The starts had the guest both on sites and in holes, and an atom that it replaces goes to the perfect crystal. A guest beside a vacancy wasn't tried, and a large one may lie lower there. Nor was it tried on the sites of the SiC or inside that, where it may lie lower. Relaxations ran to 0.015 eV/Å, looser than the program's default, on 6 k-points with a Gaussian smearing of 0.25 eV. Each energy is a single point on 34 k-points, at a smearing of 0.15 eV, with a search for lower electronic states, extrapolated to no smearing. In those the program solves a few k-points and interpolates to the rest, which isn't its default, and the search's trials take a coarser mesh. The other cells' meshes are about as dense. The other methods are such single points on r²SCAN's lowest structures, scaled to their own volume of Cu: PBEsol (390 eV, lengths × 0.9964) and RPBE (390 eV, lengths × 1.0269). Neighbours are an element's atoms up to 1.25 times as far as its nearest. A segregation energy is a form's energy less that of the guest's lowest form in the perfect crystal, so a negative one means that the interface binds it. Whether the guest would dissolve or precipitate isn't tested.", "known_errors": "In our tests on 6 cases at interfaces, twice the area moved the lowest segregation energy by 0.04 eV on average (8% of the mean size, and at most 0.11 eV), and the change in the work of separation by 0.07 eV on average (8% of the mean size, and at most 0.18 eV). Harder searches on other potentials found a form over 0.05 eV lower, in the bulk or at the interface, in none of 20 random cases, and on the faces in 4 of 20. None of those tests had a compound wire or SiO2. ", "lab_check": "Too few measurements could be compared to pass or fail our segregation energies at interfaces. Against the only one, a loosely measured enthalpy at Al's interface with Al₂O₃, r²SCAN bound the guest too weakly, by 57% of the measured size.", "clean_interface": {"method": "r²SCAN", "surface_cells_of_wire_and_partner": [13, 9], "angle_between_their_shortest_lattice_vectors_deg": 13.9, "wire_strain_percent": 0, "partner_principal_strains_percent": [-1.4, -1.4], "wire_thickness_A": 14.4, "partner_thickness_A": 10.3, "wire_atoms_in_a_full_layer": 13, "wire_atoms_added_at_the_interface": 0, "wires_outer_layers": [{"atoms": 13, "spacing_from_the_partners_first_layer_A": 1.86}], "pairs_across_the_interface": {"Cu-C": {"shortest_A": 1.98, "within_2.5_A": {"pairs_per_nm2": 26.4, "mean_A": 2.25}}, "Cu-Si": {"shortest_A": 2.51, "within_2.92_A": {"pairs_per_nm2": 16.7, "mean_A": 2.69}}}, "work_of_separation_J_m2": 3.07, "work_of_parting_one_layer_within_the_wire_J_m2": 3.39, "found_by": "learned potentials' searches over translations and the number of the wire's atoms, with the lowest forms relaxed in r²SCAN. The orientation and termination were chosen, and the interface was kept sharp."}, "in_the_perfect_crystal": [{"form": "in place of Cu", "r²SCAN": {"site_without_the_guest": {"neighbours": "12 Cu at a mean 2.53 Å", "Voronoi_volume_A3": 11.4}, "guest_to_neighbours_A": {"Cu": [2.62, 2.62, 2.62, 2.62, 2.62, 2.62, 2.62, 2.62, 2.62, 2.62, 2.62, 2.62]}, "guest_Voronoi_volume_A3": 12.7, "largest_move_of_the_host_A": 0.09, "guest_Bader_charge_e": 0.35, "guest_Hirshfeld_moment_muB": 0.0}, "PBEsol": {"guest_Hirshfeld_moment_muB": 0.0}, "RPBE": {"guest_Hirshfeld_moment_muB": 0.0}}], "at_the_interface": [{"form": "in place of Cu, 1.0 Å from the plane (the tightest site)", "such_places_per_nm2": 1.39, "r²SCAN": {"site_without_the_guest": {"neighbours": "1 C at a mean 1.98 Å and 9 Cu at a mean 2.53 Å", "Voronoi_volume_A3": 11.2}, "guest_to_neighbours_A": {"C": [2.14], "Cu": [2.59, 2.59, 2.59, 2.63, 2.63, 2.63, 2.63, 2.63, 2.63]}, "guest_Voronoi_volume_A3": 12.6, "largest_move_of_the_host_A": 0.14, "guest_Bader_charge_e": 0.61, "guest_Hirshfeld_moment_muB": 0.0, "segregation_energy_eV": -0.3}, "PBEsol": {"guest_Hirshfeld_moment_muB": 0.0}, "RPBE": {"guest_Hirshfeld_moment_muB": 0.0}}, {"form": "in place of Cu, 3.0 Å from the plane", "such_places_per_nm2": 4.17, "r²SCAN": {"site_without_the_guest": {"neighbours": "12 Cu at a mean 2.54 Å", "Voronoi_volume_A3": 11.5}, "guest_to_neighbours_A": {"Cu": [2.58, 2.59, 2.6, 2.6, 2.61, 2.61, 2.64, 2.64, 2.65, 2.65, 2.66, 2.66]}, "guest_Voronoi_volume_A3": 12.8, "largest_move_of_the_host_A": 0.14, "guest_Bader_charge_e": 0.36, "guest_Hirshfeld_moment_muB": 0.0, "segregation_energy_eV": -0.08}}, {"form": "in place of Cu, 1.0 Å from the plane", "such_places_per_nm2": 4.17, "r²SCAN": {"site_without_the_guest": {"neighbours": "1 C at a mean 2.04 Å, 9 Cu at a mean 2.53 Å and 2 Si at a mean 2.98 Å", "Voronoi_volume_A3": 11.3}, "guest_to_neighbours_A": {"C": [2.15], "Cu": [2.55, 2.57, 2.6, 2.61, 2.62, 2.63, 2.65, 2.65, 2.65]}, "guest_Voronoi_volume_A3": 12.6, "largest_move_of_the_host_A": 0.5, "guest_Bader_charge_e": 0.63, "guest_Hirshfeld_moment_muB": 0.0, "segregation_energy_eV": -0.06}}, {"form": "in place of Cu, 1.0 Å from the plane", "such_places_per_nm2": 4.17, "r²SCAN": {"site_without_the_guest": {"neighbours": "1 C at a mean 2.04 Å and 9 Cu at a mean 2.53 Å", "Voronoi_volume_A3": 11.3}, "guest_to_neighbours_A": {"C": [2.15], "Cu": [2.53, 2.6, 2.61, 2.61, 2.61, 2.62, 2.63, 2.64, 2.66]}, "guest_Voronoi_volume_A3": 12.6, "largest_move_of_the_host_A": 0.46, "guest_Bader_charge_e": 0.63, "guest_Hirshfeld_moment_muB": 0.0, "segregation_energy_eV": -0.05}}, {"form": "in place of Cu, 3.0 Å from the plane (the roomiest site)", "such_places_per_nm2": 4.17, "r²SCAN": {"site_without_the_guest": {"neighbours": "12 Cu at a mean 2.53 Å", "Voronoi_volume_A3": 11.5}, "guest_to_neighbours_A": {"Cu": [2.57, 2.58, 2.6, 2.6, 2.6, 2.61, 2.62, 2.64, 2.64, 2.65, 2.66, 2.67]}, "guest_Voronoi_volume_A3": 12.7, "largest_move_of_the_host_A": 0.18, "guest_Bader_charge_e": 0.36, "guest_Hirshfeld_moment_muB": 0.0, "segregation_energy_eV": -0.03}}, {"form": "in place of Cu, 3.0 Å from the plane", "such_places_per_nm2": 4.17, "r²SCAN": {"site_without_the_guest": {"neighbours": "12 Cu at a mean 2.53 Å", "Voronoi_volume_A3": 11.4}, "guest_to_neighbours_A": {"Cu": [2.57, 2.59, 2.59, 2.59, 2.61, 2.61, 2.61, 2.62, 2.63, 2.64, 2.64, 2.64]}, "guest_Voronoi_volume_A3": 12.6, "largest_move_of_the_host_A": 0.12, "guest_Bader_charge_e": 0.36, "guest_Hirshfeld_moment_muB": 0.0, "segregation_energy_eV": 0.01}}], "lowest_form": {"segregation_energy_eV": {"r²SCAN": -0.3, "PBEsol": -0.24, "RPBE": -0.32}, "agreement": "The methods agree on the sign. In r²SCAN, PBEsol and RPBE the interface binds the guest. They span 0.08 eV, or 25% of the largest."}, "cohesion": {"method": "The cell is parted between its two materials by 13 Å of vacuum, with a dipole correction, and relaxed. The change in the work of separation is the guest's energy on the faces less that in its lowest form at the interface (Rice and Wang's measure), so a positive one strengthens it and a negative one embrittles it. This is ideal brittle parting, with no plasticity, and it matters only as far as the guest gathers there. r²SCAN relaxed 4 of the potential's forms on the faces. The two materials stay joined at the cell's second interface.", "lab_check": "This sort missed its lab check, of the sign of a guest's effect on adhesion. With the guest in the lowest form that counted on either face, r²SCAN (in some cases r²SCAN+rVV10) had the right sign in 12 of 13 cases where it lowers a measured adhesion, and in 6 of 11 where it raises one (3 of 11 before we found values on oxides' faces unsound, and stopped counting them). With the guest kept on the wire's face those were 9 of 13 and 9 of 11. Most of the measurements are loose, and a bare face can be far more reactive than a real one.", "doubts": ["Some of these results are doubtful; see the notes after them."], "with_the_guest_on_the_face_of_the_wire": {"form": "in place of Cu, 0.6 Å beyond the outermost plane of the face of Cu", "r²SCAN": {"site_without_the_guest": {"neighbours": "9 Cu at a mean 2.52 Å"}, "guest_off_that_site_A": 0.64, "guest_to_neighbours_A": {"Cu": [2.64, 2.64, 2.64, 2.64, 2.64, 2.64, 3.02, 3.03, 3.03]}, "largest_move_of_the_host_A": 0.07, "guest_Bader_charge_e": 0.22, "guest_Hirshfeld_moment_muB": 0.0, "change_in_work_function_eV": -0.11, "segregation_energy_eV": -1.51}, "PBEsol": {"guest_Hirshfeld_moment_muB": 0.0}, "RPBE": {"guest_Hirshfeld_moment_muB": 0.0}, "change_in_work_of_separation_eV_per_guest": {"r²SCAN": -1.21, "PBEsol": -1.18, "RPBE": -0.87}, "at_this_coverage": {"r²SCAN": {"J_m2": -0.27, "percent_of_the_clean_work": -8.8}}, "agreement": "The methods agree on the sign. In r²SCAN, PBEsol and RPBE it lowers the work of this parting, which isn't the easiest. They span 0.34 eV, or 28% of the largest."}, "with_the_guest_on_the_face_of_the_other_material": {"form": "added, 1.8 Å beyond the outermost plane of the face of SiC", "r²SCAN": {"guest_to_neighbours_A": {"C": [2.37, 2.37, 2.37], "Si": [2.9, 2.9, 2.9]}, "largest_move_of_the_host_A": 0.17, "guest_Bader_charge_e": 1.01, "guest_Hirshfeld_moment_muB": 0.17, "change_in_work_function_eV": 0.08, "segregation_energy_eV": -2.22}, "PBEsol": {"guest_Hirshfeld_moment_muB": 0.13}, "RPBE": {"guest_Hirshfeld_moment_muB": 0.1}, "change_in_work_of_separation_eV_per_guest": {"r²SCAN": -1.93, "PBEsol": -2.4, "RPBE": -1.76}, "at_this_coverage": {"r²SCAN": {"J_m2": -0.43, "percent_of_the_clean_work": -14.0}}, "agreement": "The methods agree on the sign. In r²SCAN, PBEsol and RPBE it lowers the work of separation of the interface. They span 0.64 eV, or 27% of the largest."}, "notes_on_the_results": {"doubts": ["In r²SCAN, PBEsol and RPBE, on the faces, the cell without the guest is magnetic, and the guest can change its moments."]}}, "structure": {"about": "The lowest form at the interface, relaxed in r²SCAN, in Å, from the guest outwards. The interface is normal to z.", "cell": [[8.849, 2.189, 0.0], [-6.32, 6.568, 0.0], [0.0, 0.0, 24.694]], "atoms": "Sn 0.00 0.00 0.00; C -0.01 0.00 2.14; Cu -1.33 0.76 -2.08; Cu 0.02 -1.53 -2.08; Cu 1.33 0.78 -2.08; Cu -2.62 -0.12 0.01; Cu 1.42 -2.21 0.01; Cu 1.21 2.33 0.01; Cu -1.20 -2.35 0.02; Cu 2.63 0.14 0.02; Cu -1.43 2.21 0.02; Si 1.71 -0.49 2.60; Si -0.44 1.73 2.59; Si -1.29 -1.24 2.59; Cu -2.49 -1.50 -2.03; Cu 2.55 -1.41 -2.03; Cu -0.05 2.91 -2.03; C 2.11 -2.18 1.95; C 0.82 2.92 1.95; C 2.94 0.74 1.96; C -2.95 -0.74 1.95; C -0.85 -2.92 1.95; C -2.12 2.19 1.95; Si 2.51 2.44 2.54; Si 0.84 -3.40 2.54; Si -3.38 0.96 2.54; Cu -1.26 -0.73 -4.10; Cu 1.26 -0.72 -4.10; Cu 0.00 1.45 -4.10; Cu 3.81 -2.11 0.10; Cu -3.80 0.74 -2.02; Cu 1.26 -3.66 -2.02; Cu 2.55 2.92 -2.02; Cu -3.81 2.15 0.11; Cu -1.27 -3.73 -2.01; Cu -2.59 2.97 -2.01; Cu 3.87 0.76 -2.01; C 1.69 -0.49 4.49; C -0.44 1.71 4.49; C -1.28 -1.23 4.49; Cu -0.01 -2.94 -4.10; Cu -2.54 1.49 -4.10; Cu 2.56 1.46 -4.10; Cu -5.08 0.04 0.11; Cu 5.11 -0.04 0.10; Si 4.62 0.24 2.56; Si 3.79 -2.68 2.56; Si 1.26 1.22 5.09; Si 0.42 -1.71 5.09; Si -1.70 0.49 5.09; C 5.05 -1.46 1.90; Cu -3.76 -0.72 -4.09; Cu 2.51 -2.90 -4.09; C -5.06 1.46 1.90; Cu 1.26 3.62 -4.09; Cu -2.52 -2.93 -4.07; Cu 3.80 -0.72 -4.07; Cu -1.28 3.65 -4.07; Cu 5.06 -1.46 -1.98; C 2.52 2.44 4.45; C 0.84 -3.41 4.45; C -3.38 0.97 4.45; Cu 0.00 0.00 -6.17; Si 3.37 -0.97 5.10; Si -0.85 3.41 5.10; Si -2.54 -2.44 5.10; C 3.79 -2.67 4.46; C 4.63 0.24 4.46; Cu 6.26 -2.22 0.10; Cu -6.27 2.19 0.11; Cu 1.25 -2.19 -6.15; Cu 1.27 2.18 -6.15; Cu 2.53 0.00 -6.15; Cu -1.27 -2.19 -6.15; Cu -1.27 2.19 -6.15; Cu -2.52 0.01 -6.15; Cu -5.06 1.46 -4.09; Si -3.80 2.68 5.08; Si -4.65 -0.24 5.08; C 1.25 1.22 6.98; C 0.41 -1.70 6.98; C -1.70 0.49 6.98; Si 6.74 -1.94 2.56; Cu 3.78 -2.18 -6.13; Cu -3.80 2.20 -6.14; Si -0.01 0.00 7.60; C 3.36 -0.98 6.99; C -0.85 3.41 6.99; C -2.54 -2.43 6.99; Cu -5.04 0.00 -6.14; Cu 5.06 0.00 -6.13; Si 2.94 0.73 7.60; Si 2.10 -2.20 7.60; Si -0.86 -2.92 7.60; Si 0.84 2.92 7.60; Si -2.11 2.19 7.60; Si -2.97 -0.73 7.60; C 6.73 -1.95 4.46; Cu 1.26 0.72 -8.22; Cu -0.02 -1.46 -8.22; Cu -1.26 0.74 -8.22; C -3.80 2.67 6.97; C -4.65 -0.24 6.97; Si -6.75 1.95 5.08; Cu 2.51 -1.46 -8.19; Cu 0.00 2.91 -8.20; Cu -2.53 -1.45 -8.20; Cu 1.24 -3.65 -8.19; Cu 2.53 2.91 -8.19; Cu 3.79 0.73 -8.19; Cu -3.79 0.75 -8.19; Cu -1.27 -3.65 -8.19; Cu -2.54 2.92 -8.19; Cu 6.32 -2.20 -6.13; Cu -6.33 2.18 -6.14; Si -5.07 1.46 7.60; Si 5.05 -1.46 7.62; C -0.01 0.00 9.50; Cu 5.05 -1.46 -8.18; C -6.75 1.95 6.97; C 2.93 0.72 9.50; C -0.86 -2.91 9.50; C -2.11 2.19 9.50; C 2.09 -2.21 9.50; C 0.85 2.92 9.50; C -2.97 -0.72 9.50; Si 1.67 -0.51 10.15; Si -0.41 1.71 10.15; Si -1.29 -1.20 10.15; Cu 1.24 -0.74 -10.29; Cu 0.01 1.45 -10.29; Cu -1.28 -0.71 -10.29; Cu 2.53 1.45 -10.26; Cu -0.03 -2.92 -10.26; Cu -2.53 1.48 -10.26; Si 2.53 2.42 10.17; Si 0.82 -3.41 10.17; Si -3.38 0.99 10.17; C 5.04 -1.46 9.50; C -5.07 1.46 9.50; Cu 3.77 -0.74 -10.22; Cu -1.26 3.65 -10.22; Cu -2.54 -2.91 -10.22; Cu 2.50 -2.93 -10.23; Cu 1.27 3.64 -10.24; Cu -3.80 -0.71 -10.23; Si 4.62 0.24 10.16; Si 3.78 -2.68 10.16; Cu -5.07 1.46 -10.24; Cu -0.01 0.00 12.19; Si 6.73 -1.94 10.16; Cu 2.49 -0.06 -12.33; Cu -1.21 2.20 -12.33; Cu -1.31 -2.14 -12.33; Cu 1.28 2.20 12.33; Cu 1.25 -2.22 12.33; Cu -2.57 0.02 12.33; Cu 3.80 -2.24 -12.24; Cu -3.78 2.16 -12.33; Cu 4.99 0.01 -12.24; Cu -5.10 -0.01 -12.33; Cu 6.35 -2.15 -12.24; Cu -6.32 2.22 -12.33"}, "run_times": ["relaxations with the learned potential PET-MAD, which propose the guest's sites, 3 runs (108 to 163 atoms): 125 to 335 s each on 16 vCPUs (AMD EPYC, Intel Xeon).", "r²SCAN relaxation, 14 runs (108 to 163 atoms): 87 to 995 s each on 8 vCPUs (AMD EPYC, Intel Xeon).", "r²SCAN single point, with a search for lower electronic states, in the DFT code, 8 runs (108 to 163 atoms): 354 to 2,795 s each on 16 vCPUs (AMD EPYC, Intel Xeon).", "r²SCAN single point, with a search for lower electronic states, in the DFT code (108 atoms): 37 s on one H200.", "PBEsol stresses of the perfect crystal, for its lattice, in the DFT code (1 atoms): 4 s on 16 vCPUs (AMD EPYC).", "PBEsol single point, with a search for lower electronic states, in the DFT code, 2 runs (108 atoms): 428 to 553 s each on 8 vCPUs (AMD EPYC).", "RPBE stresses of the perfect crystal, for its lattice, in the DFT code (1 atoms): 5 s on 16 vCPUs (AMD EPYC).", "RPBE single point, with a search for lower electronic states, in the DFT code, 2 runs (108 atoms): 426 to 582 s each on 8 vCPUs (AMD EPYC).", "PBEsol single point, with a search for lower electronic states, in the DFT code, 3 runs (163 to 164 atoms): 24 to 88 s each on one H100.", "PBEsol single point, with a search for lower electronic states, in the DFT code (163 atoms): 325 s on 16 vCPUs (AMD EPYC).", "RPBE single point, with a search for lower electronic states, in the DFT code, 3 runs (163 to 164 atoms): 27 to 71 s each on one H100.", "RPBE single point, with a search for lower electronic states, in the DFT code (163 atoms): 305 s on 16 vCPUs (AMD EPYC).", "r²SCAN relaxation (163 atoms): 351 s on 16 vCPUs (AMD EPYC).", "r²SCAN relaxation, 5 runs (163 to 164 atoms): 18 to 28 s each on one H100.", "r²SCAN single point, with a search for lower electronic states, in the DFT code (163 atoms): 907 s on 32 vCPUs (AMD EPYC).", "r²SCAN single point, with a search for lower electronic states, in the DFT code, 2 runs (163 to 164 atoms): 88 to 136 s each on one H100.", "PBEsol single point, with a search for lower electronic states, in the DFT code (163 atoms): 61 s on one H200.", "RPBE single point, with a search for lower electronic states, in the DFT code (163 atoms): 63 s on one H200."]}